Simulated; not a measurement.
{"formula": "Sc6MnSn2", "space_group": "P-62m", "property": "optical response and colour of a metal", "method": {"name": "r²SCAN", "program": "dft", "known_error": "In our tests on 21 metals, its reflectance near 633 nm missed the measured one by 4 percentage points in the median, but by 19 to 28 in copper, TiN and AuAl₂, and in an earlier test by 38 in VN."}, "notes": ["The spectrum is that of independent particles, without local fields or spin–orbit coupling. The free electrons' damping isn't calculated, but taken as 0.1 eV. The transitions between bands are smeared by 0.1 eV, and their lifetimes, which would smooth peaks and dips, are left out.", "A reflectance is a flat surface's at normal incidence, and the colour is that of its mirror reflection in daylight. They and ε are means over polarisations. The film is free-standing and has that mean ε, and the sunlight is AM1.5G. The sphere is far smaller than the wavelength, and a value for a range is a mean over photon energy. The dip is the lowest clear local minimum from 390 to 750 nm, and its place is only rough.", "These are the figures of the magnetic order that is given, and can change much with that order. The plasma energy and colour can be far off if the moments are false.", "The lowest plasmon is taken as the first energy at which ε₁ rises through zero with an ε₂ under 2, or under 5 if that zero is sharp. The strongest peak of energy loss can lie far higher. Over 8 eV ε₁ often grazes zero, so the plasmon can be many eV wide, and another zero could have counted. Its energy hasn't been tested against measurement.", "The remaining notes are on the crystal's structure and ground state.", "r²SCAN can give a metal moments that are too large, or that the real one lacks, and can choose the wrong order."], "values": {"unscreened_plasma_energy_of_free_electrons_eV": 2.03, "least_unscreened_plasma_energy_over_polarisations_eV": 1.2, "polarisation_of_plasmon_and_onset": "along c", "lowest_plasmon_eV": 13.85, "interband_onset_eV": null, "reflectance_percent": {"450 nm": 43, "550 nm": 45, "633 nm": 44, "650 nm": 44}, "permittivity_at_633_nm": {"ε1": 3.3, "ε2": 13}, "dip_in_reflectance": {"wavelength_nm": 400, "reflectance_percent": 37}, "interband_ε2": {"0.5 eV": 30, "0.75 eV": 32, "1 eV": 31, "1.25 eV": 26, "1.5 eV": 18, "2 eV": 13, "3 eV": 9.4, "5 eV": 7.0}, "colour_CIELAB": {"L*": 73, "a*": -3, "b*": 2, "C*": 4}, "sunlight_absorbed_by_an_opaque_piece_percent": 50, "daylight_through_a_10_nm_film_percent": 31, "width_of_hyperbolic_range_eV": 0.0, "absorption_of_a_small_sphere_in_water_um2_per_um3": {"400 to 700 nm": 18, "700 to 1350 nm": 6.5}, "mean_interband_ε2_from_800_to_2500_nm": 28}, "structure": {"cell": {"a": 7.732, "c": 3.997}, "sites": [["Sc", "3f", 0.4013, 0, 0], ["Sc", "3g", 0.757, 0, 0.5], ["Mn", "1a", 0, 0, 0], ["Sn", "2d", "1/3", "2/3", 0.5]], "relaxed_in": "r²SCAN", "starting_structure": "a calculated one from the Alexandria database"}, "ground_state": {"method": "r²SCAN", "program": "dft", "energy_above_hull_meV_per_atom": 16, "magnetic_order": "ferrimagnetic"}, "notes_on_the_results": {"notes": ["The free electrons' plasma energy is 2.03 eV (1.2 across c and 3.1 along c). The plasmon is given for light polarised along c, where the crystal conducts best. That polarisation's ε₁ first rises through zero at 0.59 eV, but with an ε₂ of 23 that is too damped to count as a plasmon. The lowest zero that is sharp, or has little loss, is the plasmon at 13.85 eV.", "Up to 8 eV, the mean ε₂ of the transitions between bands has local peaks of 35 at 0.9 eV, 12 at 3.4 eV and 8.5 at 5.7 eV. For light polarised along c, the ε₂ of the transitions between bands is already over 1 at 0.3 eV, the lowest energy that is looked at, so no onset is given. A clear window, in which it stays under 1 just above the plasmon, is looked for only where the plasmon lies under 5 eV.", "At 633 nm, depending on the polarisation, it reflects 45% across c and 41% along c, a contrast of 4 points.", "The absorption of a small sphere of it in water has no strong, clear peak between 0.5 and 5 eV, but rises to 59 μm² per μm³ by 5 eV. The sphere's plasmon needs ε₁ near −3.5 and a small ε₂.", "From 4.78 eV to 5.35 eV, ε₁ is negative for one polarisation and positive for another, and that is the widest of several such stretches. But to count as hyperbolic it has to be larger in size than ε₂ in both, and no such range is 0.05 eV wide. Within that stretch it comes nearest at 5.26 eV, where ε is 0.64 + 6.3i across c and −0.74 + 6.9i along c."]}, "run_times": {"this_property": ["r²SCAN single point with independent-particle optics (9 atoms, 637 k-points, 150 bands, k·p interpolation between the k-points, spin-polarised): 92 s on 16 vCPUs (AMD EPYC)."]}}